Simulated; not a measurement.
{"formula": "LiCu2F6", "space_group": "P4_2/mnm", "property": "orbital make-up of the electronic states", "method": {"name": "r²SCAN, with Löwdin's projections of the states", "program": "our DFT code", "known_error": "In our tests on 61 crystals, our DFT code and VASP agreed within 0.05 eV on a centre and 1 point on a share nine times in ten, but another choice of orbitals often changes a share by 10 to 60% of itself, and typically moves a centre by 0.1 eV, or by 0.3 for an early metal's d and 0.7 for a metal's p."}, "notes": ["Our DFT code projects the states on free atoms' orbitals, made orthogonal by Löwdin's method, and our own script averages over energy, so counts and shares are approximate.", "A shell's centre is the mean energy of the middle 80% of its filled states, over all its element's atoms, and its marks are the means around their 10% and 90% points. Its count includes its share of the bonds, so a formally empty shell has one too.", "What a shell has below the lowest energy that is counted, as in the 2s bands of N, O and F, is left out, so its count can be short.", "Energies are from the valence-band top, and states are counted down to −12 eV. A shell may have gaps between its marks, so its centre is a mean and needn't be a level. Weight in a distant band can pull a mark far out, and the centre too.", "The shares of the highest filled and the lowest empty state are means over any states that are degenerate with them. Those within 0.3 eV can differ, since a flatter band nearby can outweigh that state.", "The rest of the states lies in shells that aren't named, such as most elements' outer s, or in no orbital, as between the atoms. Most metals' empty p shells aren't projected on, so their neighbours' counts and shares take in part of that weight.", "The remaining notes are on the crystal's structure and ground state.", "r²SCAN can choose the wrong magnetic order, or give one to a crystal that really has none."], "caution": "The crystal's structure or ground state is in some doubt; see the notes after the results.", "values": {"filled_shells": {"Cu 3d": {"electrons_per_atom": 8.9, "centre_eV": -3.38, "lower_mark_eV": -6.1, "upper_mark_eV": -1.3}, "F 2p": {"electrons_per_atom": 5.7, "centre_eV": -3.9, "lower_mark_eV": -6.1, "upper_mark_eV": -2.0}}, "shares_within_0.3_eV_of_the_valence_band_top_percent": {"Cu 3d": 72, "F 2p": 25, "the rest": 4}, "shares_within_0.3_eV_of_the_conduction_band_bottom_percent": {"Cu 3d": 65, "F 2p": 33, "the rest": 3}, "shares_of_the_highest_filled_state_percent": {"Cu 3d": 72, "F 2p": 24, "the rest": 4}, "shares_of_the_lowest_empty_state_percent": {"Cu 3d": 69, "F 2p": 28, "the rest": 4}}, "structure": {"cell": {"a": 4.625, "c": 8.86}, "sites": [["Li", "2a", 0, 0, 0], ["Cu", "4e", 0, 0, 0.3318], ["F", "4f", 0.3101, 0.3101, 0], ["F", "8j", 0.3022, 0.3022, 0.3264]], "relaxed_in": "r²SCAN", "starting_structure": "a calculated one from the Materials Project"}, "ground_state": {"method": "r²SCAN", "program": "our DFT code", "energy_above_hull_meV_per_atom": 0, "magnetic_order": "antiferromagnetic"}, "notes_on_the_results": {"notes": ["The remaining notes are on the crystal's structure and ground state.", "Learned potentials relaxed some other structures of this formula and put them higher, and DFT didn't calculate them, so one may still be lower.", "In its magnetic order, a distortion strains the crystal by up to 1.8% and shifts atoms by up to 0.02 Å, which is averaged out in the structure that is given.", "Without a U, the gap in r²SCAN of a compound with moments on an open d shell can be several times too narrow."]}, "run_times": {"this_property": ["Our DFT code, r²SCAN single point with density of states (36 atoms, 100 k-points, 567-point k-mesh for the density of states, spin-polarised): 77 s on 16 vCPUs (AMD EPYC)."]}}